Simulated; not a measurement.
{"formula": "Y5GaSe4", "space_group": "I4/m", "property": "plasma frequency and Fermi velocity", "method": {"name": "r²SCAN", "program": "The DFT code and BoltzTraP2 26.3.1", "known_error": "In our tests on 28 metals, its plasma frequencies missed the measured ones by 13% in the median and were mostly too high, most of all in the magnets Fe and FeSn, at 1.7 and 2.6 times the measured."}, "notes": ["BoltzTraP2 interpolated the bands from 352 irreducible k-points. The sums over the Fermi surface are at 300 K, without spin–orbit coupling. The plasma frequency is Drude's, unscreened. All electrons are taken to have one mean free path λ, which isn't calculated. Correlations that make electrons heavier are left out."], "structure": {"cell": {"a": 9.196, "c": 5.784}, "sites": [["Y", "2a", 0, 0, 0], ["Y", "8h", 0.2087, 0.4029, 0], ["Ga", "2b", 0, 0, 0.5], ["Se", "8h", 0.0971, 0.6974, 0]], "relaxed_in": "r²SCAN", "starting_structure": "a calculated one from the Alexandria database"}, "values": {"plasma_frequency_eV": 3.8, "rms_fermi_velocity_1e5_m_per_s": 6.65, "resistivity_times_mean_free_path_1e-16_ohm_m2": 23.0, "lowest_plasma_frequency_eV": 3.59, "highest_plasma_frequency_eV": 4.18, "resistivity_times_mean_free_path_along_best_axis_1e-16_ohm_m2": 19.2, "resistivity_times_mean_free_path_along_worst_axis_1e-16_ohm_m2": 25.5}, "ground_state": {"method": "r²SCAN", "program": "dft", "energy_above_hull_meV_per_atom": 0, "magnetic_order": "none"}, "notes_on_the_results": {"notes": ["The plasma frequency is 3.59 eV in the ab plane and 4.18 along c, with a root mean square of 3.80. On their own k-mesh, these sums have 0.30 states per eV and atom at the Fermi level.", "The resistivity times λ is 25.5 × 10⁻¹⁶ Ω m² in the ab plane and 19.2 along c, with a harmonic mean of 23.0."]}, "run_times": {"this_property": ["r²SCAN single point with band energies (10 atoms, 180 k-points, bands at 50 k-points): 17 s on 4 vCPUs (AMD EPYC).", "r²SCAN single point with band energies, 4 runs (10 atoms, 180 k-points): from 13 s (bands at 125 k-points) to 31 s (bands at 320 k-points) on 16 vCPUs, summing to 81 s.", "BoltzTraP2, band interpolation and Boltzmann transport, 3 runs (10 atoms, 4 bands): from 4 s (50 irreducible k-points) to 5 s (352 irreducible k-points) on 4 vCPUs (Intel Xeon), summing to 13 s.", "Together these used 24 vCPU-minutes."]}}